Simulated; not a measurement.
{"formula": "Tl2AgAsSe4", "space_group": "P1", "property": "electric field gradients and quadrupole couplings", "method": {"name": "r²SCAN+rVV10", "program": "dft", "known_error": "In our tests on 74 crystals, 83 quadrupole couplings of various elements lay typically 10% from the measured ones, and within 25% four times in five, though small ones can be far off."}, "notes": ["The gradients are for atoms at rest. Vzz is the tensor's principal value of largest size. A coupling is the size of eQVzz/h, for the isotope's tabulated quadrupole moment Q (Stone, IAEA, INDC(NDS)-0833, 2021). A site's number counts its element's sites in the structure's order.", "Spin–orbit coupling is left out, which can move the gradients at and beside Tl. In our tests it moved some heavy elements' by next to nothing, and Bi's in Bi₂Se₃ by over half.", "We haven't compared a gradient at Tl1 and Tl2 with measurement, so the known error doesn't cover it.", "The remaining notes are on the crystal's structure and ground state.", "r²SCAN+rVV10 puts Cu's and Ag's filled d levels too high, so such a compound's gap is typically 0.6 to 1.1 eV too narrow, and can close.", "With spin–orbit coupling a gap in r²SCAN+rVV10 is usually too narrow, so it needn't be nearer the real one than the gap without."], "caution": "The crystal's structure or ground state is in some doubt; see the notes after the results.", "structure": {"cell": {"a": 6.436, "b": 6.779, "c": 6.616, "alpha": 119.26, "beta": 102.52, "gamma": 107.52}, "sites": [["Tl", "1a", 0, 0, 0], ["Tl", "1a", 0.2355, 0.6304, 0.6083], ["Ag", "1a", 0.9541, 0.2123, 0.6702], ["As", "1a", 0.6341, 0.5227, 0.1071], ["Se", "1a", 0.3475, 0.163, 0.6891], ["Se", "1a", 0.604, 0.896, 0.2102], ["Se", "1a", 0.5992, 0.449, 0.411], ["Se", "1a", 1.0197, 0.5969, 1.1057]], "relaxed_in": "r²SCAN+rVV10", "starting_structure": "a calculated one from the Alexandria database"}, "values": {"sites": {"Tl1": {"Vzz_1e21_V_per_m2": -10.5, "asymmetry": 0.29}, "Tl2": {"Vzz_1e21_V_per_m2": -6.49, "asymmetry": 0.78}, "Ag": {"Vzz_1e21_V_per_m2": 15.4, "asymmetry": 0.17}, "As": {"Vzz_1e21_V_per_m2": 1.45, "asymmetry": 0.1, "Vzz_axis": "towards a neighbouring Se", "isotope": "75As", "quadrupole_coupling_size_MHz": 10.9, "highest_NQR_line_MHz": 5.46}, "Se1": {"Vzz_1e21_V_per_m2": 44.1, "asymmetry": 0.25}, "Se2": {"Vzz_1e21_V_per_m2": 44.3, "asymmetry": 0.33}, "Se3": {"Vzz_1e21_V_per_m2": 45.1, "asymmetry": 0.05}, "Se4": {"Vzz_1e21_V_per_m2": 40.7, "asymmetry": 0.17}}}, "ground_state": {"method": "r²SCAN+rVV10", "program": "dft", "energy_above_hull_meV_per_atom": 13, "magnetic_order": "none"}, "notes_on_the_results": {"notes": ["By Löwdin's projections, As's p orbital along the axis of Vzz holds 0.97 electrons, and the two across it 0.97 each on average. These counts move charge from anions to cations, so they compare only between sites with like neighbours, and to about 0.03 electron. In our tests an imbalance of under 0.2 electron followed the gradient poorly.", "The remaining notes are on the crystal's structure and ground state.", "The crystal's relaxation moved far from the starting structure."]}, "run_times": {"this_property": ["r²SCAN+rVV10 single point with electric field gradients (8 atoms, 6×6×6 k-mesh): 25 s on 16 vCPUs (Intel Xeon).", "r²SCAN+rVV10 single point (8 atoms, 6×6×6 k-mesh): 29 s on 16 vCPUs (Intel Xeon).", "Together these used 14 vCPU-minutes."]}}